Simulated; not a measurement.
{"formula": "Ta3Mn8Si", "space_group": "P3m1", "property": "Bader charges", "method": {"name": "r²SCAN, with Bader's analysis of the density", "program": "our DFT code", "known_error": "In our tests on over 100 crystals, our DFT code's and VASP's mean charges of an element differed by 0.01 e in the median, and by about 0.3 e at most, in perchlorates, where our DFT code's match a calculation with all the electrons."}, "notes": ["Sites are numbered by element in the order of the structure's list, and are given only where an element's atoms differ by 0.05 e or more.", "A range is over the atoms of one site, which the magnetic order or its distortion makes unlike.", "A Bader charge is not an oxidation state: in a salt it's usually smaller, and in an alloy it also counts how the atoms share the space.", "Our own script averages the atoms' charges, and gives any maximum of the density on a bond between two like atoms of a non-metal or metalloid to those atoms.", "Electrons between the atoms, as in an electride, count as an atom's unless the density has a maximum there.", "The values leave out spin–orbit coupling.", "The remaining notes are on the crystal's structure and ground state.", "A non-collinear magnetic order, of which none was calculated, may be lower.", "r²SCAN can give a metal moments that are too large, or that the real one lacks, and can choose the wrong order."], "caution": "The crystal's structure or ground state is in some doubt; see the notes after the results.", "structure": {"cell": {"a": 4.881, "c": 7.84}, "sites": [["Ta", "1a", 0, 0, 0], ["Ta", "1a", 0, 0, 0.3712], ["Ta", "1b", "1/3", "2/3", 0.515], ["Mn", "1c", "2/3", "1/3", 0.428], ["Mn", "1c", "2/3", "1/3", 0.932], ["Mn", "3d", 0.4942, 0.5058, 0.18], ["Mn", "3d", 0.8373, 0.1627, 0.686], ["Si", "1b", "1/3", "2/3", 0.8709]], "relaxed_in": "r²SCAN", "starting_structure": "a calculated one from the Alexandria database"}, "values": {"mean_charges_e": {"Ta": 0.77, "Mn": -0.22, "Si": -0.52}, "charges_of_unlike_sites_e": {"Ta1": 0.75, "Ta2": 0.77, "Ta3": 0.81, "Mn1": -0.32, "Mn2": -0.12, "Mn3": {"from": -0.26, "to": -0.19}, "Mn4": -0.22}, "mean_basin_volumes_Å3": {"Ta": 15.4, "Mn": 12.4, "Si": 16.6}}, "ground_state": {"method": "r²SCAN", "program": "our DFT code", "energy_above_hull_meV_per_atom": 145, "magnetic_order": "antiferromagnetic"}, "notes_on_the_results": {"notes": ["The remaining notes are on the crystal's structure and ground state.", "In its magnetic order, a distortion strains the crystal by up to 1.1% and shifts atoms by up to 0.08 Å, which is averaged out in the structure that is given."]}, "run_times": {"this_property": ["Our DFT code, r²SCAN single point with Bader charges (24 atoms, 400 k-points, spin-polarised): 6.1 min on 16 vCPUs (Intel Xeon)."]}}